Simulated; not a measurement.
{"formula": "W2OF8", "space_group": "P1", "property": "spontaneous polarisation and its reversal", "method": {"name": "r²SCAN+U+rVV10 (U = 3 eV on W), by the Berry phase along a path from a relaxed non-polar structure, at 0 K", "program": "The DFT code, with our own scripts for that structure, the path, the branch and the barrier", "known_error": "In our tests on 22 ferroelectric phases, the polarisation at 0 K was typically 28% from the one measured at finite temperature and usually too high, by half or more in all five with barriers under 5 meV per atom. At worst it was 6.6 times the measured one in SrBi₂Ta₂O₉ and 3.5 times in Sn₂P₂S₆, or 1.9 and 2.3 times other published values, which we took up only after seeing those misses. No measurement tests the barrier or the field."}, "notes": ["The polarisation is the change from the reference, a non-polar structure halfway to the reversed crystal, on the one branch that the Berry phase follows over 5 points of a path from there to the crystal, which are interpolated and not relaxed. It is the charge that this route carries, and one that moves other atoms, or turns whole molecules, can give another size or the opposite sign.", "The components add as vectors along the cell's oblique axes, and so aren't projections.", "The shifts of the crystal's sites run from the reference to the crystal, and are measured from the mean of the F atoms.", "References were sought only in the cell of the crystal's magnetic order. An antipolar order that needs a larger cell wasn't tried, and could lie far lower, even below the crystal.", "The values leave out spin–orbit coupling.", "The remaining notes are on the crystal's structure and ground state.", "The magnetic orders were compared without spin–orbit coupling, which is strong on W, and can change which is lowest.", "r²SCAN+U+rVV10 can choose the wrong magnetic order, or give one to a crystal that really has none.", "A U can give moments to a compound with one d electron that really has none, as it does the metal SrVO₃, and VO₂, whose ions really pair.", "With a U, an order of the d orbitals can distort a crystal far more than it really does."], "caution": "Some of these results are doubtful; see the notes after them.", "values": {"spontaneous_polarisation_μC_per_cm2": 0.9, "switching_barrier_upper_bound_meV_per_atom": 0.1, "polar_well_depth_upper_bound_meV_per_atom": null, "ideal_switching_field_upper_bound_MV_per_cm": null, "its_components_along_the_axes_μC_per_cm2": {"a": 0.2, "b": -0.7, "c": 0.5}, "quanta_between_branches_μC_per_cm2": {"a": 53.4, "b": 53.5, "c": 72.0}, "shifts_along_the_polarisation_Å": {"W1": 0.02, "W2": 0.01, "O": 0.03, "F1": 0.02, "F2": -0.02, "F3": -0.01, "F4": 0.01, "F5": 0.02, "F6": 0.0, "F7": -0.01, "F8": 0.0}, "reference_band_gap_eV": 1.75, "reference_energy_above_the_crystal_meV_per_atom": null, "reference_structure": {"space_group": "P-1", "cell": {"a": 4.841, "b": 4.854, "c": 6.529, "alpha": 75.61, "beta": 85.15, "gamma": 77.91}, "sites": [["W", "2i", 0.119, 0.0568, 0.2479], ["O", "1a", 0, 0, 0], ["F", "2i", 0.1014, 0.5834, 0.7607], ["F", "2i", 0.2052, 0.088, 0.5507], ["F", "2i", 0.3131, 0.6856, 0.3402], ["F", "2i", 0.4224, 0.218, 0.1095]]}}, "structure": {"cell": {"a": 4.843, "b": 4.854, "c": 6.525, "alpha": 85.09, "beta": 75.59, "gamma": 78.18}, "sites": [["W", "1a", 0, 0, 0], ["W", "1a", 0.113, 0.2393, 0.4952], ["O", "1a", 0.0647, 0.1158, 0.246], ["F", "1a", 0.1458, 0.3239, 0.7977], ["F", "1a", 0.2619, 0.5498, 0.3574], ["F", "1a", 0.3735, 0.8125, 0.9046], ["F", "1a", 0.4723, 0.0183, 0.4853], ["F", "1a", 0.6403, 0.2225, 0.0102], ["F", "1a", 0.7435, 0.4374, 0.5867], ["F", "1a", 0.8294, 0.7021, 0.1372], ["F", "1a", 0.9657, 0.9174, 0.6973]], "relaxed_in": "r²SCAN+U+rVV10 (U = 3 eV on W)", "starting_structure": "a calculated one from the Alexandria database"}, "ground_state": {"method": "r²SCAN+U+rVV10", "program": "dft", "energy_above_hull_meV_per_atom": 36, "magnetic_order": "antiferromagnetic"}, "notes_on_the_results": {"notes": ["Relaxed with its symmetry held, the reference came out 0.1 meV per atom above the crystal. It is given with its own axes, origin and order of sites.", "The energy hardly changes along the path, so the calculation can't tell whether the crystal is polar at all.", "No switching field is given, since the polarisation is under 1 μC/cm².", "The path has a gap at every point that was calculated.", "With a U this crystal's electrons have several states, which weren't searched again in the reference. That could therefore lie lower, so its energy, the well's depth and the field aren't given as values. Where a reference slides back into the crystal, it is relaxed again from a symmetric filling of the orbitals, which can leave it tens of meV per atom too high.", "The remaining notes are on the crystal's structure and ground state.", "The crystal's relaxation began in space group Cm with 11 atoms in the primitive cell, and didn't keep that symmetry.", "A U works against bonds between atoms of Mo or W, and favours moments in their place. In this crystal, atoms of Mo or W have moments, and their polyhedra share edges or faces. Not all such neighbours really bond. But if these do, their moments, their couplings and the gap may be false, and a form with shorter bonds may be more stable. An oxide may also seem much more stable than it is: of 36 with such moments, the U lowered the energy above the hull in 28, and by over 100 meV per atom in 11.", "The gap in r²SCAN+U+rVV10 may be too narrow, but a U on Mo or W can also open a gap in a crystal that is really a metal."]}, "run_times": {"this_property": ["r²SCAN+U+rVV10 relaxation, 2 runs (22 atoms, spin-polarised): 30 s (144 k-points, 2 steps) and 40 s (36 k-points, 11 steps) on 16 vCPUs (AMD EPYC).", "r²SCAN+U+rVV10 single point with band energies, 3 runs (22 atoms, 144 k-points, spin-polarised): from 43 s (bands at 59 k-points) to 70 s (bands at 145 k-points) on 16 vCPUs (AMD EPYC), summing to 2.7 min.", "r²SCAN+U+rVV10 single point with Berry-phase polarisation, 5 runs (22 atoms, 80 k-points, spin-polarised): 25 to 41 s each on 16 vCPUs (AMD EPYC), summing to 2.7 min.", "Together these used 1.8 vCPU-hours."]}}